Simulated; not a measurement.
{"material": "amorphous SiO₂/largely crystalline HfO₂ with an oxide layer of 75% In and 25% Ta", "family": "dipole layers between amorphous silica and largely crystalline hafnia", "design": {"dopant": "Ta", "codopant": "In", "share": 75}, "added_cations_1e14_per_cm2": {"In": 5.44, "Ta": 1.81}, "method": "Learned potentials made this structure. NEP89 quenched the two films, and PET-MAD relaxed them, and then, with every mass set to 25 u, melted the middle of the stack at 5000 K, held it at 3200 K for 4.5 ps, cooled it to 1400 K in 9 ps and then to 100 K, and relaxed it. r²SCAN at 500 eV (PAW, Γ point, dipole correction) then relaxed it for up to 12 steps, towards 0.12 eV/Å. Atoms tagged 0 stayed where the potentials put them, and those tagged 2 moved as one body. The undoped stacks' and crystalline oxides' values were calculated beforehand in the DFT code, with the same PAW files. A threshold shift is the vacuum step of a blank, which is the same stack with a layer of HfO₂, less this stack's.", "check_against_measurements": "This method missed its check: for six elements, differences between mean shifts were 0.32 V off, where 0.25 was allowed and predicting no change gives 0.44. That supports a large change's direction, and not its size. The other quantities are unchecked. No measured shift was compared for In.", "limits": "There is no silicon channel, gate metal or fixed charge, and the layer was put at the interface by hand. The potentials have no explicit long-range electrostatics. PET-MAD's energies favour large dipoles more than r²SCAN's do, so it probably exaggerates differences between layers. The slab's free faces can set its gap. The melt's height is fixed by an assumed volume for each oxide, which the added thickness mostly repeats.", "note": "This is one small glass. Its step scatters from glass to glass by 0.6 to 1.2 V, depending on the layer, so only the mean of many is a prediction. A state's shares are as the DFT code divides it among the atoms, and another division would give other shares.", "zero_of_the_shifts": "The blank only adds HfO₂ to HfO₂, which should shift nothing, yet its vacuum step lies 0.26 ± 0.05 V from that of the stack with no layer, for an unknown cause. So the zero of these shifts is unsure by about that much, and those from the blank were mostly more negative than the measured ones. This layer's mean shift is negative from the blank and positive from the stack with no layer, so the calculation doesn't show which way it moves a threshold.", "threshold_shift_of_all_cells_V": {"mean": -0.159, "standard_error": 0.066, "cells": 127, "mean_from_the_stack_with_no_layer": 0.106}, "r2SCAN": {"vacuum_step_hafnia_less_silica_eV": -0.615, "slab_gap_eV": 2.91, "highest_filled_state_shares": {"O": 0.94, "Si": 0.0, "Hf": 0.05, "In": 0.0, "Ta": 0.0}, "lowest_empty_state_shares": {"O": 0.54, "Si": 0.03, "Hf": 0.04, "In": 0.37, "Ta": 0.03}, "threshold_shift_V": -1.176, "largest_force_left_eV_per_angstrom": 0.103, "dopants": {"In": {"effective_coordination_number": 4.69, "oxygen_bond_angstrom": 2.138, "share_of_its_oxygens_on_Si": 0.41, "share_of_its_oxygens_on_Hf": 0.5}, "Ta": {"effective_coordination_number": 4.28, "oxygen_bond_angstrom": 1.904, "share_of_its_oxygens_on_Si": 0.12, "share_of_its_oxygens_on_Hf": 0.38}}, "Si_O_Si_bridges": 42, "oxygens_on_one_Si": 12, "O_O_bonds": 0}, "structure_from_the_learned_potentials": {"cell_angstrom": [10.5, 10.5, 29.0], "elements": "O O Si O Si O Si O O O O Si O Si O O Si O O O O O O Si O O O O Si O O O Si Si Si O O Si O O Si O Si O O Si Si O O Si O Si Si O Si Si O O O O O O O O O O O Si O O Si Si Hf O O Hf O Hf Hf O O O O O O Hf O Hf O O O O O Hf Hf O Hf Hf O O Hf Hf O O Hf Hf Hf O O Hf O Hf O O O O O O Hf Hf O O O Hf O Hf O O O O O O O O O O O O Hf O O O Hf Hf O In Ta O O O O O Ta In In O O O In In O O O In O O", "tags": "1110001100010010101011111100111101111010010011000101000010111001101101012222221122122222112122221221112112112121112222121212112111211111211211211111111111111111111111", "positions_angstrom": [[7.365, 2.609, 10.346], [3.368, 4.886, 10.089], [0.43, 5.25, 11.968], [10.055, 2.446, 9.035], [4.059, 4.326, 6.085], [10.076, 6.903, 7.876], [3.42, 5.184, 11.679], [7.909, 0.756, 12.34], [9.13, 8.247, 5.998], [6.52, 6.773, 7.84], [8.006, 0.011, 5.93], [4.822, 9.37, 10.957], [5.602, 4.932, 6.019], [1.937, 6.441, 5.777], [1.727, 6.753, 9.544], [5.473, 0.71, 6.667], [6.155, 5.692, 11.89], [7.048, 4.171, 8.072], [7.286, 6.871, 12.044], [9.766, 10.467, 7.783], [9.244, 0.292, 10.212], [5.459, 8.284, 9.851], [4.227, 0.245, 10.2], [3.691, 1.619, 9.467], [4.953, 2.704, 9.362], [9.846, 6.37, 11.469], [3.003, 5.303, 5.239], [2.064, 6.485, 7.402], [9.249, 10.496, 11.798], [8.35, 3.258, 12.685], [1.256, 4.27, 8.619], [6.262, 4.73, 13.128], [3.913, 1.186, 6.511], [8.618, 7.446, 11.311], [6.356, 3.587, 9.493], [6.006, 9.661, 11.98], [1.975, 5.804, 12.123], [9.46, 9.825, 6.293], [6.236, 4.93, 10.434], [7.665, 1.368, 8.124], [1.809, 9.397, 6.034], [8.146, 7.724, 9.773], [6.841, 5.403, 7.016], [6.835, 9.361, 8.043], [9.07, 8.862, 12.024], [0.901, 3.112, 9.683], [6.793, 7.977, 8.898], [0.389, 10.054, 5.509], [3.007, 0.001, 5.802], [4.676, 2.782, 13.422], [3.948, 2.685, 5.793], [2.529, 5.275, 8.731], [1.074, 7.456, 8.237], [0.328, 6.162, 5.472], [9.141, 1.09, 8.799], [9.542, 6.713, 6.35], [9.48, 6.848, 17.731], [3.537, 4.511, 7.566], [3.617, 1.635, 13.836], [5.778, 2.195, 12.387], [0.437, 3.878, 11.063], [3.166, 1.264, 7.957], [1.465, 8.93, 7.597], [9.248, 4.517, 16.317], [3.602, 8.757, 11.884], [2.218, 7.992, 5.272], [10.453, 0.606, 12.697], [7.329, 2.237, 11.935], [8.254, 5.712, 6.237], [2.242, 2.21, 10.059], [6.946, 0.243, 7.173], [10.152, 5.81, 16.717], [9.729, 8.889, 23.324], [2.725, 2.392, 21.755], [7.974, 4.796, 23.75], [7.978, 0.982, 22.235], [9.723, 2.394, 21.752], [4.476, 0.982, 22.238], [6.278, 10.179, 19.717], [7.535, 8.726, 19.015], [2.726, 7.64, 21.739], [0.977, 10.034, 23.756], [0.893, 1.232, 20.108], [7.98, 10.038, 23.756], [9.727, 5.112, 21.936], [6.228, 8.891, 23.328], [6.226, 10.366, 21.946], [0.979, 6.227, 22.218], [9.041, 0.414, 17.462], [7.604, 1.148, 20.118], [4.474, 10.037, 23.761], [2.494, 7.57, 18.499], [9.732, 7.64, 21.736], [2.728, 3.645, 23.337], [6.226, 3.648, 23.332], [7.975, 2.352, 23.708], [3.236, 1.854, 18.969], [9.725, 3.646, 23.334], [9.728, 10.366, 21.94], [4.981, 2.671, 18.516], [2.376, 1.0, 15.238], [9.151, 2.516, 17.01], [4.478, 2.35, 23.712], [3.44, 1.626, 16.787], [6.834, 3.132, 19.307], [0.977, 0.981, 22.234], [9.784, 7.348, 19.615], [0.799, 6.044, 20.022], [0.977, 7.591, 23.694], [0.432, 0.082, 18.142], [0.977, 4.79, 23.752], [2.739, 5.62, 18.738], [1.276, 2.716, 14.936], [4.843, 8.671, 19.756], [6.227, 5.113, 21.93], [7.98, 7.598, 23.69], [6.222, 2.393, 21.752], [2.729, 5.11, 21.938], [2.902, 8.885, 19.791], [7.978, 6.231, 22.216], [5.851, 7.554, 17.34], [4.478, 4.794, 23.752], [8.036, 6.483, 20.181], [2.727, 8.888, 23.326], [1.142, 5.201, 17.15], [0.256, 3.075, 19.792], [0.973, 2.347, 23.709], [6.477, 4.965, 18.956], [0.067, 6.635, 15.374], [7.155, 2.636, 17.322], [6.229, 7.643, 21.738], [3.71, 3.896, 12.652], [8.716, 2.307, 15.086], [6.282, 0.212, 15.43], [0.326, 9.052, 19.408], [3.22, 6.389, 14.734], [4.481, 7.597, 23.69], [3.197, 9.678, 14.699], [6.178, 6.906, 19.339], [2.727, 10.365, 21.943], [2.208, 3.634, 19.315], [0.851, 10.222, 16.105], [4.478, 6.229, 22.217], [5.516, 1.706, 16.537], [8.959, 3.38, 19.023], [10.163, 2.516, 13.543], [3.177, 8.174, 13.658], [8.306, 8.879, 15.089], [2.515, 10.444, 18.559], [4.323, 6.109, 20.029], [3.943, 5.488, 17.154], [0.494, 2.174, 17.888], [5.053, 6.518, 15.964], [10.374, 8.677, 14.926], [6.594, 9.417, 13.867], [5.17, 7.894, 14.504], [5.46, 2.998, 14.882], [5.913, 0.19, 17.882], [7.478, 4.008, 14.626], [1.645, 4.998, 14.985], [1.332, 8.207, 13.57], [0.143, 4.658, 13.462], [4.604, 6.268, 11.947], [7.456, 9.493, 16.939], [6.48, 5.48, 15.685], [4.447, 0.786, 20.191]]}, "structure_after_r2SCAN": {"cell_angstrom": [10.5, 10.5, 29.0], "elements": "O O Si O Si O Si O O O O Si O Si O O Si O O O O O O Si O O O O Si O O O Si Si Si O O Si O O Si O Si O O Si Si O O Si O Si Si O Si Si O O O O O O O O O O O Si O O Si Si Hf O O Hf O Hf Hf O O O O O O Hf O Hf O O O O O Hf Hf O Hf Hf O O Hf Hf O O Hf Hf Hf O O Hf O Hf O O O O O O Hf Hf O O O Hf O Hf O O O O O O O O O O O O Hf O O O Hf Hf O In Ta O O O O O Ta In In O O O In In O O O In O O", "tags": "1110001100010010101011111100111101111010010011000101000010111001101101012222221122122222112122221221112112112121112222121212112111211111211211211111111111111111111111", "positions_angstrom": [[7.282, 2.638, 10.302], [3.316, 4.896, 10.052], [0.352, 5.339, 11.895], [10.055, 2.446, 9.035], [4.059, 4.326, 6.085], [10.076, 6.903, 7.876], [3.324, 5.261, 11.623], [7.776, 0.827, 12.288], [9.13, 8.247, 5.998], [6.52, 6.773, 7.84], [8.006, 0.011, 5.93], [4.74, 9.376, 10.856], [5.602, 4.932, 6.019], [1.937, 6.441, 5.777], [1.71, 6.768, 9.541], [5.473, 0.71, 6.667], [6.055, 5.774, 11.796], [7.048, 4.171, 8.072], [7.201, 6.928, 11.979], [9.766, 10.467, 7.783], [9.223, 0.313, 10.225], [5.412, 8.271, 9.788], [4.203, 0.278, 10.138], [3.663, 1.66, 9.452], [4.904, 2.75, 9.322], [9.784, 6.457, 11.385], [3.003, 5.303, 5.239], [2.064, 6.485, 7.402], [9.129, 10.557, 11.813], [8.191, 3.366, 12.589], [1.228, 4.279, 8.561], [6.13, 4.813, 13.023], [3.913, 1.186, 6.511], [8.552, 7.511, 11.303], [6.301, 3.629, 9.462], [5.93, 9.66, 11.87], [1.888, 5.905, 12.049], [9.46, 9.825, 6.293], [6.164, 4.998, 10.354], [7.665, 1.368, 8.124], [1.809, 9.397, 6.034], [8.145, 7.788, 9.754], [6.841, 5.403, 7.016], [6.835, 9.361, 8.043], [8.954, 8.924, 12.053], [0.882, 3.152, 9.661], [6.793, 7.977, 8.898], [0.389, 10.054, 5.509], [3.007, 0.001, 5.802], [4.477, 2.811, 13.307], [3.948, 2.685, 5.793], [2.506, 5.274, 8.694], [1.074, 7.456, 8.237], [0.328, 6.162, 5.472], [9.141, 1.09, 8.799], [9.542, 6.713, 6.35], [9.013, 7.048, 17.51], [3.537, 4.511, 7.566], [3.417, 1.663, 13.703], [5.628, 2.252, 12.303], [0.398, 3.956, 11.008], [3.166, 1.264, 7.957], [1.465, 8.93, 7.597], [8.798, 4.717, 16.088], [3.463, 8.815, 11.73], [2.218, 7.992, 5.272], [10.288, 0.658, 12.782], [7.192, 2.303, 11.89], [8.254, 5.712, 6.237], [2.218, 2.25, 10.045], [6.946, 0.243, 7.173], [9.703, 6.019, 16.497], [9.254, 9.114, 23.116], [2.25, 2.616, 21.547], [7.499, 5.02, 23.543], [7.502, 1.206, 22.028], [9.248, 2.618, 21.544], [4.001, 1.206, 22.031], [5.825, 10.348, 19.547], [7.145, 8.906, 18.864], [2.25, 7.864, 21.531], [0.502, 10.258, 23.548], [0.429, 1.433, 19.908], [7.505, 10.262, 23.549], [9.252, 5.337, 21.728], [5.752, 9.115, 23.12], [5.75, 10.591, 21.739], [0.503, 6.452, 22.011], [8.644, 0.604, 17.326], [7.133, 1.35, 19.913], [3.998, 10.262, 23.554], [2.053, 7.764, 18.257], [9.257, 7.864, 21.528], [2.252, 3.87, 23.129], [5.751, 3.873, 23.124], [7.5, 2.576, 23.5], [2.81, 2.045, 18.752], [9.25, 3.87, 23.126], [9.253, 10.591, 21.732], [4.551, 2.86, 18.293], [2.053, 1.08, 15.036], [8.736, 2.66, 16.89], [4.003, 2.574, 23.504], [3.06, 1.722, 16.601], [6.382, 3.326, 19.114], [0.502, 1.205, 22.026], [9.293, 7.559, 19.399], [0.326, 6.254, 19.81], [0.502, 7.816, 23.487], [0.043, 0.27, 17.974], [0.502, 5.014, 23.544], [2.277, 5.817, 18.564], [1.072, 2.86, 14.806], [4.378, 8.864, 19.567], [5.752, 5.338, 21.723], [7.504, 7.822, 23.482], [5.747, 2.617, 21.544], [2.254, 5.334, 21.73], [2.437, 9.043, 19.59], [7.502, 6.455, 22.009], [5.41, 7.714, 17.209], [4.003, 5.019, 23.545], [7.577, 6.658, 19.98], [2.251, 9.113, 23.119], [0.647, 5.362, 17.013], [-0.165, 3.294, 19.596], [0.497, 2.571, 23.501], [5.991, 5.152, 18.757], [-0.286, 6.829, 15.185], [6.745, 2.804, 17.15], [5.754, 7.867, 21.53], [3.568, 3.963, 12.566], [8.434, 2.416, 14.969], [5.959, 0.342, 15.294], [-0.099, 9.229, 19.205], [2.878, 6.532, 14.569], [4.005, 7.821, 23.482], [2.854, 9.741, 14.546], [5.721, 7.082, 19.167], [2.252, 10.589, 21.735], [1.792, 3.826, 19.112], [0.494, 10.389, 15.931], [4.002, 6.453, 22.01], [5.125, 1.838, 16.378], [8.529, 3.597, 18.848], [9.932, 2.657, 13.497], [2.864, 8.261, 13.473], [8.005, 9.007, 14.995], [2.087, 10.632, 18.395], [3.848, 6.312, 19.83], [3.424, 5.616, 16.936], [0.09, 2.38, 17.704], [4.644, 6.66, 15.833], [10.066, 8.861, 14.684], [6.308, 9.49, 13.797], [4.839, 8.006, 14.375], [5.216, 3.114, 14.749], [5.504, 0.341, 17.714], [7.217, 4.173, 14.591], [1.357, 5.136, 14.969], [1.029, 8.332, 13.327], [-0.018, 4.792, 13.373], [4.508, 6.348, 11.846], [7.114, 9.666, 16.807], [6.041, 5.597, 15.582], [4.009, 1.004, 19.988]]}, "run_times": ["melt and quench of 2 cells with the learned potential PET-MAD, 64 runs (166 atoms): 2,047 to 6,101 s each on 4 vCPUs (AMD EPYC, Intel Xeon).", "r²SCAN relaxation, 128 runs (166 atoms): 127 to 1,337 s each on 16 vCPUs (AMD EPYC, Intel Xeon).", "HSE06 single point, 4 runs (166 atoms): 655 to 1,292 s each on 16 vCPUs (AMD EPYC, Intel Xeon)."]}